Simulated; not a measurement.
{"formula": "C13H14BrNO2S2", "space_group": "P-1", "property": "electric field gradients and quadrupole couplings", "method": {"name": "r²SCAN+rVV10", "program": "dft", "known_error": "In our tests on 74 crystals, 83 quadrupole couplings of various elements lay typically 10% from the measured ones, and within 25% four times in five, though small ones can be far off."}, "notes": ["The gradients are for atoms at rest. Vzz is the tensor's principal value of largest size. A coupling is the size of eQVzz/h, for the isotope's tabulated quadrupole moment Q (Stone, IAEA, INDC(NDS)-0833, 2021). A site's number counts its element's sites in the structure's order.", "Our tests had no ²H, and no ¹⁴N in a molecule. Where water or a CH₃, NH₃ or NH₄ group turns, a measured coupling is an average, and can be far smaller.", "The remaining notes are on the crystal's structure and ground state.", "In a crystal of molecules, the gap in r²SCAN+rVV10 was typically 35 to 45% narrower than by G₀W₀ in our tests."], "caution": "Some of these results are doubtful; see the notes after them.", "structure": {"cell": {"a": 8.547, "b": 9.042, "c": 10.802, "alpha": 72.55, "beta": 79.94, "gamma": 61.67}, "sites": [["C", "2i", 0.0138, 0.2255, 0.2546], ["C", "2i", 0.0391, 0.7734, 0.5143], ["C", "2i", 0.067, 0.0878, 0.197], ["C", "2i", 0.0806, 0.345, 0.1992], ["C", "2i", 0.1067, 0.7656, 0.6281], ["C", "2i", 0.1784, 0.0725, 0.0874], ["C", "2i", 0.1757, 0.8123, 0.0898], ["C", "2i", 0.1905, 0.3342, 0.0872], ["C", "2i", 0.2402, 0.1988, 0.0301], ["C", "2i", 0.2685, 0.7664, 0.6207], ["C", "2i", 0.4033, 0.3069, 0.8621], ["C", "2i", 0.395, 0.3348, 0.5032], ["C", "2i", 0.4272, 0.9084, 0.7239], ["H", "2i", 0.0189, 0.9921, 0.2421], ["H", "2i", 0.0309, 0.8678, 0.098], ["H", "2i", 0.2267, 0.7225, 0.0279], ["H", "2i", 0.2346, 0.4332, 0.0451], ["H", "2i", 0.229, 0.7451, 0.1867], ["H", "2i", 0.2901, 0.4308, 0.824], ["H", "2i", 0.318, 0.0259, 0.6736], ["H", "2i", 0.3294, 0.3334, 0.5994], ["H", "2i", 0.3388, 0.2884, 0.4493], ["H", "2i", 0.3738, 0.4667, 0.4536], ["H", "2i", 0.496, 0.2621, 0.7832], ["H", "2i", 0.4722, 0.322, 0.93], ["H", "2i", 0.4393, 0.9231, 0.8178], ["H", "2i", 0.4479, 0.1186, 0.3325], ["O", "2i", 0.2324, 0.9431, 0.0275], ["O", "2i", 0.3464, 0.1766, 0.9224], ["N", "2i", 0.025, 0.2143, 0.5769], ["S", "2i", 0.3691, 0.7307, 0.7616], ["S", "2i", 0.3715, 0.8065, 0.4684], ["Br", "2i", 0.0243, 0.5302, 0.2742]], "relaxed_in": "r²SCAN+rVV10", "starting_structure": "a measured one from the Crystallography Open Database"}, "values": {"sites": {"C1": {"Vzz_1e21_V_per_m2": -1.24, "asymmetry": 0.65}, "C2": {"Vzz_1e21_V_per_m2": -3.63, "asymmetry": 0.11}, "C3": {"Vzz_1e21_V_per_m2": 2.02, "asymmetry": 0.34}, "C4": {"Vzz_1e21_V_per_m2": -2.86, "asymmetry": 0.92}, "C5": {"Vzz_1e21_V_per_m2": 1.05, "asymmetry": 0.73}, "C6": {"Vzz_1e21_V_per_m2": -2.86, "asymmetry": 0.54}, "C7": {"Vzz_1e21_V_per_m2": 4.61, "asymmetry": 0.05}, "C8": {"Vzz_1e21_V_per_m2": 1.35, "asymmetry": 0.23}, "C9": {"Vzz_1e21_V_per_m2": -2.96, "asymmetry": 0.34}, "C10": {"Vzz_1e21_V_per_m2": -1.99, "asymmetry": 0.27}, "C11": {"Vzz_1e21_V_per_m2": 4.45, "asymmetry": 0.03}, "C12": {"Vzz_1e21_V_per_m2": 2.99, "asymmetry": 0.06}, "C13": {"Vzz_1e21_V_per_m2": 3.31, "asymmetry": 0.07}, "H1": {"Vzz_1e21_V_per_m2": 2.81, "asymmetry": 0.1, "isotope": "2H", "quadrupole_coupling_size_MHz": 0.194, "highest_NQR_line_MHz": 0.151}, "H2": {"Vzz_1e21_V_per_m2": 2.66, "asymmetry": 0.08, "isotope": "2H", "quadrupole_coupling_size_MHz": 0.184, "highest_NQR_line_MHz": 0.142}, "H3": {"Vzz_1e21_V_per_m2": 2.79, "asymmetry": 0.09, "isotope": "2H", "quadrupole_coupling_size_MHz": 0.193, "highest_NQR_line_MHz": 0.149}, "H4": {"Vzz_1e21_V_per_m2": 2.95, "asymmetry": 0.1, "isotope": "2H", "quadrupole_coupling_size_MHz": 0.204, "highest_NQR_line_MHz": 0.158}, "H5": {"Vzz_1e21_V_per_m2": 2.68, "asymmetry": 0.08, "isotope": "2H", "quadrupole_coupling_size_MHz": 0.185, "highest_NQR_line_MHz": 0.143}, "H6": {"Vzz_1e21_V_per_m2": 2.68, "asymmetry": 0.08, "isotope": "2H", "quadrupole_coupling_size_MHz": 0.185, "highest_NQR_line_MHz": 0.143}, "H7": {"Vzz_1e21_V_per_m2": 2.72, "asymmetry": 0.05, "isotope": "2H", "quadrupole_coupling_size_MHz": 0.188, "highest_NQR_line_MHz": 0.143}, "H8": {"Vzz_1e21_V_per_m2": 2.78, "asymmetry": 0.04, "isotope": "2H", "quadrupole_coupling_size_MHz": 0.192, "highest_NQR_line_MHz": 0.146}, "H9": {"Vzz_1e21_V_per_m2": 2.84, "asymmetry": 0.04, "isotope": "2H", "quadrupole_coupling_size_MHz": 0.197, "highest_NQR_line_MHz": 0.149}, "H10": {"Vzz_1e21_V_per_m2": 2.78, "asymmetry": 0.04, "isotope": "2H", "quadrupole_coupling_size_MHz": 0.192, "highest_NQR_line_MHz": 0.146}, "H11": {"Vzz_1e21_V_per_m2": 2.77, "asymmetry": 0.08, "isotope": "2H", "quadrupole_coupling_size_MHz": 0.191, "highest_NQR_line_MHz": 0.147}, "H12": {"Vzz_1e21_V_per_m2": 2.73, "asymmetry": 0.08, "isotope": "2H", "quadrupole_coupling_size_MHz": 0.189, "highest_NQR_line_MHz": 0.145}, "H13": {"Vzz_1e21_V_per_m2": 2.73, "asymmetry": 0.06, "isotope": "2H", "quadrupole_coupling_size_MHz": 0.189, "highest_NQR_line_MHz": 0.144}, "H14": {"Vzz_1e21_V_per_m2": 2.82, "asymmetry": 0.05, "isotope": "2H", "quadrupole_coupling_size_MHz": 0.195, "highest_NQR_line_MHz": 0.148}, "O1": {"Vzz_1e21_V_per_m2": 17.3, "asymmetry": 0.72, "isotope": "17O", "quadrupole_coupling_size_MHz": 10.7, "highest_NQR_line_MHz": 2.97}, "O2": {"Vzz_1e21_V_per_m2": 17.4, "asymmetry": 0.68, "isotope": "17O", "quadrupole_coupling_size_MHz": 10.8, "highest_NQR_line_MHz": 3.0}, "N": {"Vzz_1e21_V_per_m2": -7.34, "asymmetry": 0.23, "isotope": "14N", "quadrupole_coupling_size_MHz": 3.63, "highest_NQR_line_MHz": 2.93}, "S1": {"Vzz_1e21_V_per_m2": -24.5, "asymmetry": 0.72, "isotope": "33S", "quadrupole_coupling_size_MHz": 41.1, "highest_NQR_line_MHz": 22.3}, "S2": {"Vzz_1e21_V_per_m2": -22.4, "asymmetry": 0.8, "isotope": "33S", "quadrupole_coupling_size_MHz": 37.6, "highest_NQR_line_MHz": 20.7}, "Br": {"Vzz_1e21_V_per_m2": 75.3, "asymmetry": 0.09, "Vzz_axis": "towards a neighbouring C", "isotope": "79Br", "quadrupole_coupling_size_MHz": 562, "highest_NQR_line_MHz": 281}}}, "ground_state": {"method": "r²SCAN+rVV10", "program": "dft", "energy_above_hull_meV_per_atom": 286, "magnetic_order": "none"}, "notes_on_the_results": {"notes": ["By Löwdin's projections, Br's p orbital along the axis of Vzz holds 1.18 electrons, and the two across it 1.93 each on average. These counts move charge from anions to cations, so they compare only between sites with like neighbours, and to about 0.03 electron. In our tests such counts followed large changes of a gradient, but not always those of about 10%.", "Where the asymmetry is near 1, Vzz's sign and axis say little.", "The remaining notes are on the crystal's structure and ground state.", "Its volume ends 8% smaller than in the measured structure from which it began. The calculation leaves out thermal and zero-point expansion."]}, "run_times": {"this_property": ["r²SCAN+rVV10 single point with electric field gradients (66 atoms, 60 k-points): 30 s on 16 vCPUs (Intel Xeon).", "r²SCAN+rVV10 single point (66 atoms, 60 k-points): 67 s on 16 vCPUs (Intel Xeon).", "Together these used 26 vCPU-minutes."]}}